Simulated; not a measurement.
{"formula": "Sc3Ni4As4", "space_group": "Pm", "property": "Bader charges", "method": {"name": "r²SCAN, with Bader's analysis of the density", "program": "our DFT code", "known_error": "In our tests on over 100 crystals, our DFT code's and VASP's mean charges of an element differed by 0.01 e in the median, and by about 0.3 e at most, in perchlorates, where our DFT code's match a calculation with all the electrons."}, "notes": ["Sites are numbered by element in the order of the structure's list, and are given only where an element's atoms differ by 0.05 e or more.", "A Bader charge is not an oxidation state: in a salt it's usually smaller, and in an alloy it also counts how the atoms share the space.", "Our own script averages the atoms' charges, and gives any maximum of the density on a bond between two like atoms of a non-metal or metalloid to those atoms.", "Electrons between the atoms, as in an electride, count as an atom's unless the density has a maximum there."], "caution": "The crystal's structure or ground state is in some doubt; see the notes after the results.", "values": {"mean_charges_e": {"Sc": 1.58, "Ni": -0.22, "As": -0.97}, "charges_of_unlike_sites_e": {"Ni1": -0.28, "Ni2": -0.11, "Ni3": -0.23, "Ni4": -0.27, "As1": -0.86, "As2": -0.86, "As3": -1.0, "As4": -1.15}, "mean_basin_volumes_Å3": {"Sc": 10.7, "Ni": 14.0, "As": 21.9}}, "structure": {"cell": {"a": 6.42, "b": 3.909, "c": 7.019, "beta": 92.24}, "sites": [["Sc", "1a", 0, 0, 0], ["Sc", "1a", 0.496, 0, 0.8614], ["Sc", "1b", 0.5135, 0.5, 0.4675], ["Ni", "1a", 0.3621, 0, 0.2356], ["Ni", "1a", 0.8592, 0, 0.612], ["Ni", "1b", 0.168, 0.5, 0.7334], ["Ni", "1b", 0.6761, 0.5, 0.1028], ["As", "1a", 0.2181, 0, 0.5464], ["As", "1a", 0.7398, 0, 0.2891], ["As", "1b", 0.2921, 0.5, 0.0656], ["As", "1b", 0.7886, 0.5, 0.7832]], "relaxed_in": "r²SCAN", "starting_structure": "a calculated one from the Open Quantum Materials Database"}, "ground_state": {"method": "r²SCAN", "program": "our DFT code", "energy_above_hull_meV_per_atom": 69, "magnetic_order": "none"}, "notes_on_the_results": {"notes": ["The remaining notes are on the crystal's structure and ground state.", "Another structure of this formula, one from OQMD in space group Immm, lies 53 meV per atom below the crystal."]}, "run_times": {"this_property": ["Our DFT code, r²SCAN single point with Bader charges (11 atoms, 504 k-points): 45 s on 16 vCPUs (Intel Xeon)."]}}